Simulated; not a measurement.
{"formula": "EuIrAgH6", "space_group": "F-43m", "property": "relaxed structure and formation energy", "method": {"name": "r²SCAN", "program": "dft", "known_error": "On compounds other than oxides and halides in our tests, it missed measured formation enthalpies by 0.06 eV per atom and volumes by 1.6% on average. Its competing phases and elements may have used any of our builds. Put on one zero, their energies agreed within 0.13 meV per atom in nine of ten, but about one magnetic run in fifty ended in another state."}, "notes": ["A learned potential took the relaxation's first steps, and DFT finished it. No distortion of lower symmetry was looked for, except any that an order of spins or orbitals brings, so the crystal may be unstable against one.", "The values with spin–orbit coupling rest on a further run, with no atom moved and the spins started along c. All the others leave it out.", "The hull is built from a list of measured and predicted phases of these elements, in the same method. Most of those were relaxed by a learned potential and then loosely by DFT, which in a few left the potential's cell as it was.", "In our tests the cohesive energies of 22 transition metals missed by 0.4 eV per atom on average, and a compound carries its elements' errors in proportion.", "The formation energy leaves out zero-point energy, which matters with so much hydrogen.", "Our list of phases has no other structure of this formula, so none was compared.", "r²SCAN can make the volume of a compound of divalent Eu 5% too small.", "With spin–orbit coupling a gap in r²SCAN is usually too narrow, so it needn't be nearer the real one than the gap without.", "r²SCAN can choose the wrong magnetic order, or give one to a crystal that really has none."], "structure": {"cell": {"a": 7.217}, "sites": [["Eu", "4a", 0, 0, 0], ["Ir", "4c", 0.25, 0.25, 0.25], ["Ag", "4b", 0.5, 0.5, 0.5], ["H", "24g", 0.018, 0.25, 0.25]], "relaxed_in": "r²SCAN", "before_relaxation": {"source": "a calculated one, made by putting other elements into a structure from the Materials Project or the Crystallography Open Database and relaxing it with the learned potential PET-OMat", "space_group": "F-43m", "cell": {"a": 7.262}, "sites": [["Eu", "4a", 0, 0, 0], ["Ir", "4c", 0.25, 0.25, 0.25], ["Ag", "4b", 0.5, 0.5, 0.5], ["H", "24g", 0.0173, 0.25, 0.25]]}}, "values": {"formation_energy_eV_per_atom": -0.414, "energy_above_hull_meV_per_atom": 0, "cohesive_energy_eV_per_atom": 3.32, "band_gap_eV": 0.15, "gap_is_direct": true, "least_direct_gap_eV": 0.15, "density_g_per_cm3": 8.09, "volume_Å3_per_atom": 10.44, "magnetic_order": "ferromagnetic", "kind_of_order_is_decided_in_this_method": true, "net_moment_μB_per_formula_unit": 7.0, "formation_energy_with_spin_orbit_eV_per_atom": -0.412, "band_gap_with_spin_orbit_eV": 0.0, "dimensions_of_bonding": 3, "is_polar": false, "nearest_neighbours_Å": {"Ir–H": 1.67, "Ag–H": 2.55, "Eu–H": 2.55}, "neighbours": {"Eu": "12 H at 2.55 Å and 4 Ir at 3.13 Å [EuH₁₂ cuboctahedron]", "Ir": "6 H at 1.67 Å, 4 Ag at 3.13 Å and 4 Eu at 3.13 Å [IrH₆ octahedron]", "Ag": "12 H at 2.55 Å and 4 Ir at 3.13 Å [AgH₁₂ cuboctahedron]", "H": "1 Ir at 1.67 Å, 2 Eu at 2.55 Å and 2 Ag at 2.55 Å"}, "shortest_distances_of_other_pairs_Å": {"Eu–Ag": 3.61}, "lowest_mixture_of_other_formulas": [{"formula": "Eu3Ir2H12", "space_group": "P-3m1", "share_of_atoms": 0.63, "formation_energy_eV_per_atom": -0.655, "structure_is_by_analogy": true}, {"formula": "H2", "share_of_atoms": 0.222}, {"formula": "Ag", "share_of_atoms": 0.111}, {"formula": "Ir", "share_of_atoms": 0.037}], "energy_above_that_mixture_meV_per_atom": -1}, "notes_on_the_results": {"notes": ["Through its 12 H, Eu shares faces with 4 Ir and 6 Ag, and corners with 12 Eu. Through its 6 H, Ir shares faces with 4 Eu and 4 Ag. Through its 12 H, Ag shares faces with 6 Eu and 4 Ir, and corners with 12 Ag.", "The formation energy is relative to distorted bcc Eu (antiferromagnetic in r²SCAN), fcc Ir, fcc Ag and H₂ molecules.", "The band gap is direct, at X. Both edges of the gap belong to the majority spin. The valence bands are as high at L, to within 0.01 eV. r²SCAN puts europium's filled 4f states too high, so the real gap may be much wider than r²SCAN's.", "With spin–orbit coupling it has no gap, as the valence and conduction bands, of both spins together, touch."]}, "run_times": {"relaxation_and_ground_state": ["r²SCAN single point, 7 runs (spin-polarised): from 10 s (9 atoms, 5×5×5 k-mesh) to 27 s (18 atoms, 108 k-points, light settings) on 4 vCPUs (Intel Xeon), summing to 1.9 min.", "r²SCAN single point, 3 runs (spin-polarised): from 15 s (18 atoms, 256 k-points) to 25 s (36 atoms, 128 k-points) on 16 vCPUs (Intel Xeon), summing to 58 s.", "r²SCAN relaxation (9 atoms, 6×6×6 k-mesh, spin-polarised, 5 steps): 21 s on 4 vCPUs (Intel Xeon).", "r²SCAN single point with band energies, 4 runs (9 atoms, spin-polarised): from 13 s (5×5×5 k-mesh, bands at 12 k-points) to 24 s (8×8×8 k-mesh, bands at 68 k-points) on 4 vCPUs (Intel Xeon), summing to 74 s.", "r²SCAN+SOC single point with band energies (9 atoms, 5×5×5 k-mesh, bands at 12 k-points): 22 s on 4 vCPUs (Intel Xeon).", "Together these used 31 vCPU-minutes."]}}